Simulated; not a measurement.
{"formula": "CaLa5P6", "space_group": "C2/m", "property": "optical response and colour of a metal", "method": {"name": "r²SCAN+rVV10", "program": "dft", "known_error": "In our tests on 21 metals, its reflectance near 633 nm missed the measured one by 4 percentage points in the median, but by 19 to 28 in copper, TiN and AuAl₂, and in an earlier test by 38 in VN."}, "notes": ["The spectrum is that of independent particles, without local fields or spin–orbit coupling. The free electrons' damping isn't calculated, but taken as 0.1 eV. The transitions between bands are smeared by 0.1 eV, and their lifetimes, which would smooth peaks and dips, are left out.", "A reflectance is a flat surface's at normal incidence, and the colour is that of its mirror reflection in daylight. They and ε are means over polarisations. The film is free-standing and has that mean ε, and the sunlight is AM1.5G. The sphere is far smaller than the wavelength, and a value for a range is a mean over photon energy. The dip is the lowest clear local minimum from 390 to 750 nm, and its place is only rough.", "r²SCAN+rVV10 misplaces the f levels of La, so the transitions from or to them are unreliable.", "The lowest plasmon is taken as the first energy at which ε₁ rises through zero with an ε₂ under 2, or under 5 if that zero is sharp. The strongest peak of energy loss can lie far higher. Over 8 eV ε₁ often grazes zero, so the plasmon can be many eV wide, and another zero could have counted. Its energy hasn't been tested against measurement."], "structure": {"cell": {"a": 7.376, "b": 12.787, "c": 7.371, "beta": 109.5}, "sites": [["Ca", "2a", 0, 0, 0], ["La", "2d", 0, 0.5, 0.5], ["La", "4g", 0, 0.3333, 0], ["La", "4h", 0, 0.1658, 0.5], ["P", "4i", 0.2523, 0, 0.7488], ["P", "8j", 0.2485, 0.332, 0.7497]], "relaxed_in": "r²SCAN+rVV10", "starting_structure": "a guess, made by putting other elements into a known structure and scaling its cell"}, "values": {"unscreened_plasma_energy_of_free_electrons_eV": 2.4, "least_unscreened_plasma_energy_over_polarisations_eV": 2.31, "polarisation_of_plasmon_and_onset": "none, as they are those of the mean ε", "lowest_plasmon_eV": 10.54, "interband_onset_eV": null, "reflectance_percent": {"450 nm": 27, "550 nm": 27, "633 nm": 28, "650 nm": 28}, "permittivity_at_633_nm": {"ε1": 5.5, "ε2": 6.3}, "dip_in_reflectance": {"wavelength_nm": 410, "reflectance_percent": 26}, "interband_ε2": {"0.5 eV": 11, "0.75 eV": 6.5, "1 eV": 6.8, "1.25 eV": 7.2, "1.5 eV": 6.9, "2 eV": 6.2, "3 eV": 5.4, "5 eV": 6.7}, "colour_CIELAB": {"L*": 59, "a*": 1, "b*": 1, "C*": 1}, "sunlight_absorbed_by_an_opaque_piece_percent": 69, "daylight_through_a_10_nm_film_percent": 54, "width_of_hyperbolic_range_eV": 0.0, "absorption_of_a_small_sphere_in_water_um2_per_um3": {"400 to 700 nm": 13, "700 to 1350 nm": 8.3}, "mean_interband_ε2_from_800_to_2500_nm": 7.2}, "ground_state": {"method": "r²SCAN+rVV10", "program": "dft", "energy_above_hull_meV_per_atom": 66, "magnetic_order": "none"}, "notes_on_the_results": {"notes": ["The free electrons' plasma energy is 2.40 eV (2.5 at 18° from c, 2.3 at 38° from a and 2.3 along b). The mean ε₁ first rises through zero at 0.79 eV, but with an ε₂ of 7.8 that is too damped to count as a plasmon. The lowest zero that is sharp, or has little loss, is the plasmon at 10.54 eV.", "Up to 8 eV, the mean ε₂ of the transitions between bands has local peaks of 9.2 at 3.8 eV and 8.4 at 6.5 eV. It is already over 1 at 0.3 eV, the lowest energy that is looked at, so no onset is given. A clear window, in which it stays under 1 just above the plasmon, is looked for only where the plasmon lies under 5 eV.", "Between 0.5 and 5 eV, a small sphere of it in water absorbs with its most prominent peak at 0.73 eV, where its cross-section for each volume is 9.6 μm² per μm³ and ε is −2.4 + 7.5i for the polarisation that absorbs most. By 5 eV that cross-section has risen further, to 47. The sphere's plasmon needs ε₁ near −3.5 and a small ε₂.", "From 6.48 eV to 6.58 eV, ε₁ is negative for one polarisation and positive for another. But to count as hyperbolic it has to be larger in size than ε₂ in both, and no such range is 0.05 eV wide. Within that stretch it comes nearest at 6.55 eV, where ε is −0.29 + 8.1i along b and 0.29 + 8.5i at 15° from c."]}, "run_times": {"this_property": ["r²SCAN+rVV10 single point with independent-particle optics (12 atoms, 192 k-points, 203 bands, k·p interpolation between the k-points): 84 s on 16 vCPUs (AMD EPYC)."]}}